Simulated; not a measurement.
{"formula": "MgRuF6", "space_group": "P-31c", "property": "altermagnetism and spin splitting", "method": {"name": "r²SCAN", "program": "dft", "known_error": "Its classing of a given order agreed with a second analysis for all 137 antiferromagnets in our tests, and r²SCAN overstated the largest splitting by 40% in the one metal that we set against photoemission (Yang et al., arXiv:2405.12575)."}, "notes": ["These values belong to the calculated collinear order, which may well not be the real one, and another order would have others.", "In the calculated order, spins are opposed in all of the Ru–Ru pairs at 4.64 Å and in none at 4.91 Å. The real crystal's pattern can be another.", "The remaining notes are on the crystal's structure and ground state.", "r²SCAN can choose the wrong magnetic order, or give one to a crystal that really has none."], "caution": "The crystal's structure or ground state is in some doubt; see the notes after the results.", "structure": {"cell": {"a": 4.913, "c": 9.283}, "sites": [["Mg", "2c", "1/3", "2/3", 0.25], ["Ru", "2b", 0, 0, 0], ["F", "12i", 0.0231, 0.327, 0.1226]], "relaxed_in": "r²SCAN", "starting_structure": "a calculated one from the Alexandria database"}, "values": {"is_altermagnet": true, "largest_spin_moment_within_a_sphere_μB": 1.18, "wave_type": "d", "mean_splitting_in_the_top_1_eV_of_filled_states_eV": 0.046, "mean_splitting_in_the_bottom_1_eV_of_empty_states_eV": 0.024, "largest_splitting_in_those_filled_states_eV": 0.119, "is_clearly_below_other_sorts_of_order": false, "best_other_order_less_best_altermagnet_meV_per_magnetic_atom": null}, "ground_state": {"method": "r²SCAN", "program": "dft", "energy_above_hull_meV_per_atom": 9, "magnetic_order": "antiferromagnetic"}, "notes_on_the_results": {"notes": ["It is an altermagnet, of d-wave type. No translation or inversion takes one spin's atoms to the other's, but a twofold rotation does. So the two spins' bands are split, with a sign that changes across two surfaces through Γ. Of the orders that were searched, the best that isn't an altermagnet came out no higher than it. That compares the best order of each sort on the structure and k-points of the search's rougher runs, and so leaves out what each gains by relaxing. An order that alternates from cell to cell is no altermagnet. For each of the 5 distinct ways to double the cell, the one that is most like this order was also run, with no atom moved from this order's own relaxed structure. The lowest of those, which alternates across the (100) planes, lies within 1 meV per Ru of it, which is too close to rank.", "The splittings leave out spin–orbit coupling, and are between each band and the same band of the other spin at its k-point. A mean splitting is over a mesh of 1,009 k-points that is skewed to keep off the planes where symmetry allows no splitting. The largest splitting found in the top 1 eV of the filled states is 0.12 eV, between −0.85 and −0.73 eV from the valence top, at L. Bands are paired in order of energy, which understates a splitting where they cross.", "The remaining notes are on the crystal's structure and ground state.", "The crystal lies 9 meV per atom above another structure of this formula, one built by analogy in space group R-3.", "A distortion to a lower symmetry strains the crystal by up to 0.4% and shifts atoms by up to 0.02 Å, which is averaged out in the structure that is given.", "Without a U, the gap in r²SCAN of a compound with moments on an open d shell can be several times too narrow.", "The ground state leaves out spin–orbit coupling, which is strong on Ru, and can change or remove the moments, and with them the order and any gap."]}, "run_times": {"this_property": ["r²SCAN single point with band energies (16 atoms, 240 k-points, bands at 504 k-points, spin-polarised): 54 s on 16 vCPUs (AMD EPYC).", "r²SCAN single point, 6 runs (spin-polarised): from 15 s (16 atoms, 144 k-points) to 70 s (32 atoms, 72 k-points) on 16 vCPUs (AMD EPYC), summing to 3.1 min.", "Together these used 63 vCPU-minutes."]}}